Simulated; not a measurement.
{"formula": "MnAuAl", "space_group": "P4/mmm", "property": "optical response and colour of a metal", "method": {"name": "r²SCAN", "program": "dft", "known_error": "In our tests on 21 metals, its reflectance near 633 nm missed the measured one by 4 percentage points in the median, but by 19 to 28 in copper, TiN and AuAl₂, and in an earlier test by 38 in VN."}, "notes": ["The spectrum is that of independent particles, without local fields or spin–orbit coupling. The free electrons' damping isn't calculated, but taken as 0.1 eV. The transitions between bands are smeared by 0.1 eV, and their lifetimes, which would smooth peaks and dips, are left out.", "A reflectance is a flat surface's at normal incidence, and the colour is that of its mirror reflection in daylight. They and ε are means over polarisations. The film is free-standing and has that mean ε, and the sunlight is AM1.5G. The sphere is far smaller than the wavelength, and a value for a range is a mean over photon energy.", "r²SCAN puts the filled d bands of Au too high, so any transitions from them begin too low, in a true metal by some tenths of an eV. These are the figures of the magnetic order that is given, and can change much with that order. The plasma energy and colour can be far off if the moments are false.", "The lowest plasmon is taken as the first energy at which ε₁ rises through zero with an ε₂ under 2, or under 5 if that zero is sharp. The strongest peak of energy loss can lie far higher. Over 8 eV ε₁ often grazes zero, so the plasmon can be many eV wide, and another zero could have counted. Its energy hasn't been tested against measurement.", "The remaining notes are on the crystal's structure and ground state.", "r²SCAN can give a metal moments that are too large, or that the real one lacks, and can choose the wrong order.", "r²SCAN's large moments on Mn made several metals' volumes over 5% too large in our tests."], "caution": "The crystal's structure or ground state is in some doubt; see the notes after the results.", "values": {"unscreened_plasma_energy_of_free_electrons_eV": 5.96, "least_unscreened_plasma_energy_over_polarisations_eV": 5.55, "polarisation_of_plasmon_and_onset": "none, as they are those of the mean ε", "lowest_plasmon_eV": 15.49, "interband_onset_eV": null, "reflectance_percent": {"450 nm": 53, "550 nm": 60, "633 nm": 58, "650 nm": 58}, "permittivity_at_633_nm": {"ε1": -5.0, "ε2": 17}, "interband_ε2": {"0.5 eV": 66, "0.75 eV": 49, "1 eV": 33, "1.25 eV": 22, "1.5 eV": 19, "2 eV": 17, "3 eV": 9.5, "5 eV": 8.0}, "plasmonic_quality_−ε1/ε2_at_633_nm": 0.29, "colour_CIELAB": {"L*": 81, "a*": -3, "b*": 5, "C*": 6}, "sunlight_absorbed_by_an_opaque_piece_percent": 35, "daylight_through_a_10_nm_film_percent": 26, "width_of_hyperbolic_range_eV": 0.0, "absorption_of_a_small_sphere_in_water_um2_per_um3": {"400 to 700 nm": 20, "700 to 1350 nm": 5.1}, "mean_interband_ε2_from_800_to_2500_nm": 36}, "structure": {"cell": {"a": 2.98, "c": 10.411}, "sites": [["Mn", "1a", 0, 0, 0], ["Mn", "1d", 0.5, 0.5, 0.5], ["Au", "2g", 0, 0, 0.3184], ["Al", "2h", 0.5, 0.5, 0.1533]], "relaxed_in": "r²SCAN", "starting_structure": "a calculated one from the Open Quantum Materials Database"}, "ground_state": {"method": "r²SCAN", "program": "dft", "energy_above_hull_meV_per_atom": 99, "magnetic_order": "ferromagnetic", "kind_of_order_is_decided_in_this_method": false}, "notes_on_the_results": {"notes": ["The free electrons' plasma energy is 5.96 eV (6.2 across c and 5.5 along c). The mean ε₁ first rises through zero at 3.72 eV, but with an ε₂ of 8.5 that is too damped to count as a plasmon. The lowest zero that is sharp, or has little loss, is the plasmon at 15.49 eV.", "Up to 8 eV, the mean ε₂ of the transitions between bands has local peaks of 66 at 0.5 eV and 11 at 4.4 eV. It is already over 1 at 0.3 eV, the lowest energy that is looked at, so no onset is given. A clear window, in which it stays under 1 just above the plasmon, is looked for only where the plasmon lies under 5 eV.", "Between 0.5 and 5 eV, a small sphere of it in water absorbs with its most prominent peak at 3.96 eV, where its cross-section for each volume is 43 μm² per μm³ and ε is −0.09 + 8.1i for the polarisation that absorbs most. By 5 eV that cross-section has risen further, to 61. The sphere's plasmon needs ε₁ near −3.5 and a small ε₂.", "From 3.82 eV to 3.97 eV, ε₁ is negative for one polarisation and positive for another, and that is the widest of several such stretches. But to count as hyperbolic it has to be larger in size than ε₂ in both, and no such range is 0.05 eV wide. Within that stretch it comes nearest at 3.92 eV, where ε is −0.22 + 8.3i across c and 0.61 + 8.5i along c.", "The remaining notes are on the crystal's structure and ground state.", "The magnetic order is undecided, since the lowest states are too close to rank with confidence."]}, "run_times": {"this_property": ["r²SCAN single point with independent-particle optics (6 atoms, 1,152 k-points, 81 bands, k·p interpolation between the k-points, spin-polarised): 71 s on 4 vCPUs (AMD EPYC)."]}}